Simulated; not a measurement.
{"formula": "ZnNiAu2O6", "space_group": "C2/c", "property": "plasma frequency and Fermi velocity", "method": {"name": "r²SCAN+U (U = 2.4 eV on Ni)", "program": "The DFT code and BoltzTraP2 26.3.1", "known_error": "In our tests on 28 metals, its plasma frequencies missed the measured ones by 13% in the median and were mostly too high, most of all in the magnets Fe and FeSn, at 1.7 and 2.6 times the measured."}, "notes": ["BoltzTraP2 interpolated the bands from 5472 irreducible k-points. The sums over the Fermi surface are at 300 K, without spin–orbit coupling. The plasma frequency is Drude's, unscreened. All electrons are taken to have one mean free path λ, which isn't calculated. Correlations that make electrons heavier are left out.", "These figures depend on the U, and this method can leave a real Mott insulator metallic.", "These are the figures of the magnetic order that is given, and can change much with that order.", "The remaining notes are on the crystal's structure and ground state.", "r²SCAN+U can choose the wrong magnetic order, or give one to a crystal that really has none."], "caution": "The crystal's structure or ground state is in some doubt; see the notes after the results.", "structure": {"cell": {"a": 9.959, "b": 9.47, "c": 4.915, "beta": 89.96}, "sites": [["Zn", "4e", 0, 0.1064, 0.25], ["Ni", "4e", 0, 0.5954, 0.25], ["Au", "8f", 0.2484, 0.3516, 0.2349], ["O", "8f", 0.1064, 0.4446, 0.4351], ["O", "8f", 0.1131, 0.0576, 0.5565], ["O", "8f", 0.1118, 0.255, 0.9869]], "relaxed_in": "r²SCAN+U (U = 2.4 eV on Ni)", "starting_structure": "a calculated one from the Alexandria database"}, "values": {"plasma_frequency_eV": 1.34, "rms_fermi_velocity_1e5_m_per_s": 1.39, "resistivity_times_mean_free_path_1e-16_ohm_m2": 42.4, "lowest_plasma_frequency_eV": 1.09, "highest_plasma_frequency_eV": 1.6, "resistivity_times_mean_free_path_along_best_axis_1e-16_ohm_m2": 31.2, "resistivity_times_mean_free_path_along_worst_axis_1e-16_ohm_m2": 58.7, "spin_polarisation_of_current_percent": 100}, "ground_state": {"method": "r²SCAN+U", "program": "dft", "energy_above_hull_meV_per_atom": 163, "magnetic_order": "ferrimagnetic"}, "notes_on_the_results": {"notes": ["The plasma frequency is 1.60 eV at 31° from the normal to the ab plane, 1.27 at 5° from [101] and 1.09 along b, with a root mean square of 1.34.", "The resistivity times λ is 31.2 × 10⁻¹⁶ Ω m² at 32° from the normal to the ab plane, 46.0 at 5° from [101] and 58.7 along b, with a harmonic mean of 42.4.", "The mean plasma frequency is 1.34 eV for the spin of the positive moments and 0.02 eV for the spin of the negative moments, which add in squares. In these sums the two spins have 0.41 and 0.00 states per eV and atom. With one relaxation time, the current's spin polarisation is 100%, in favour of the spin of the positive moments.", "The remaining notes are on the crystal's structure and ground state.", "The crystal comes out as a metal with its U, which suits insulators: a U favours moments, and an order of charges or orbitals that would open a gap can be missed."]}, "run_times": {"this_property": ["r²SCAN+U single point with band energies, 27 runs (20 atoms, 384 k-points, spin-polarised): from 42 s (bands at 93 k-points) to 1.8 min (bands at 390 k-points) on 16 vCPUs (AMD EPYC), summing to 29 min.", "BoltzTraP2, band interpolation and Boltzmann transport, 4 runs (20 atoms, 13 bands): from 4 s (93 irreducible k-points) to 29 s (1,899 irreducible k-points) on 4 vCPUs (AMD EPYC), summing to 45 s.", "BoltzTraP2, band interpolation and Boltzmann transport (20 atoms, 13 bands, 5,472 irreducible k-points): 73 s on 32 vCPUs (AMD EPYC).", "Together these used 8.6 vCPU-hours."]}}